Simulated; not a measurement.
{"fragment": "SiH2Cl2", "formula": "SiH2Cl2", "face": "NiSi(010)", "about": "Part of a network of reactions for the thermal atomic layer deposition of NiSi on itself. The slab was cut from the crystal at rev-vdW-DF2's lattice (a = 5.156, b = 3.364, c = 5.600 Å), and is 6.7 Å thick, with its lowest 40% of atoms held and Ni and Si outermost. In rev-vdW-DF2 its surface energy is 16% above that of the lowest face that was tried, (111), at chemical potentials midway between those of the film's equilibria with its two neighbouring solids. In rev-vdW-DF2's tests of this slab with Cl, CO and an adatom, a finer k-mesh than the energies' moved an energy of adsorption by up to 0.01 eV (0.9%), a wider cell (where the site was the same) by 0.05 eV (3.9%), and more held layers by 0.03 eV (2.3%), where the percentages are of those energies' mean size. Large adsorbates in the wide cell also shift the top atoms sideways, by up to 0.5 Å, which those tests don't cover. ", "method": "Plane-wave PAW DFT. rev-vdW-DF2 made the structures and vibrations, from starts that learned potentials proposed, and r²SCAN+rVV10, optB88-vdW and RPBE are single points on those structures. optB88-vdW is close kin to rev-vdW-DF2, so their agreement shows little, and RPBE has no dispersion, so it binds large fragments too weakly. A star marks what is adsorbed. Each fragment is alone in its cell on a clean face, where a film that grows is crowded and rough. Energies are electronic, with no zero-point energy unless they say so. The slab is Ni40Si40, with its lowest 32 atoms held, in a cell of 1.16 nm² by 22.5 Å, with a dipole correction. Its k-mesh is 2×2 shifted for structures and 3×3 shifted for energies, which are extrapolated from a Gaussian smearing of 0.2 eV. Each energy had a search for lower electronic states. rev-vdW-DF2's also tested for a magnet, and the other methods have spin only where it found one. Free molecules and solids were relaxed in rev-vdW-DF2 too, in cells and meshes of their own, and each method has one cutoff for them and the slab. Atoms count as bonded within 1.22 times the sum of their covalent radii plus 0.1 Å, and hollows of different stacking aren't told apart. Wavenumbers are with the slab held still, so by the reduced mass the stretch of a bond to one of its atoms is too low, by up to about half where that atom is much the lighter.", "search": "The learned potential PET-MAD relaxed 112 starts, which were made by bringing the free molecule down onto the face, and as that could put its centre on the slab, 48 more that were docked. It then tried 64 changes to the lowest. Another learned potential relaxed 144 more starts. DFT relaxed 6 of the proposed structures. Its state came from none of those searches' starts, but from a second search or a saddle's descent.", "known_errors": ["Against 9 binding energies of H, O and small molecules on Ru, Rh and Ir, derived from measurements, the mean absolute error was 0.33 eV (29% of the mean size) in rev-vdW-DF2, 0.49 (43%) in r²SCAN+rVV10, 0.33 (29%) in optB88-vdW and 0.29 (25%) in RPBE. In rev-vdW-DF2, all of them were too strong. RPBE's error is mostly that of NH₃ and two alkanes, which it binds too weakly or not at all. In rev-vdW-DF2, 7 differences between them of over 0.2 eV (0.61 on average) were 25% off, and 100% had the right sign. So rev-vdW-DF2 missed our pass mark (0.2 eV and 25%, with differences under 50% off and 85% right in sign). Trends between faces are barely tested. No measured case had a halogen, a precursor or a large ligand, or was on Mo or a compound.", "A random 75 early fragments were searched again, about three times as hard and from another seed. In rev-vdW-DF2 that found a state over 0.1 eV lower (3% of a mean formation energy) in 6 of them, by at most 0.8 eV. The larger ones among them had had about 50 to 65 starts on PET-MAD, where later ones have 112."], "first_starts_that_became_something_else_on_PET-MAD": {"SiHCl2* + H*": 3}, "adsorption_energy_eV": {"reaction": "SiH2Cl2(g) → SiH2Cl2*", "r²SCAN+rVV10": -1.8, "optB88-vdW": -1.43, "RPBE": -0.38, "signs": "agree"}, "formation_energy_eV": {"reaction": "2 HCl(g) + SiH4(g) → SiH2Cl2* + 2 H2(g)", "r²SCAN+rVV10": -3.46, "optB88-vdW": -3.08, "RPBE": -1.81, "signs": "agree"}, "in_rev-vdW-DF2": {"bonded": "Cl to 1 Si (×2); Si to 1 Si", "bonds_to_the_slab_Å": {"Cl1–Si(s)": [2.19], "Si2–Si(s)": [2.37], "Cl5–Si(s)": [2.36]}, "own_bonds_Å": {"Cl1–Si2": 2.67, "Si2–H3": 1.49, "Si2–H4": 1.55, "Si2–Cl5": 2.28}, "bader_charge_e": -1.03, "bader_charges_e": {"Cl1": -0.72, "Si2": 1.61, "H3": -0.61, "H4": -0.59, "Cl5": -0.72}, "work_function_eV": {"clean": 5.01, "with_it": 4.8}, "largest_move_of_a_slab_atom_Å": 0.16, "wavenumbers_cm-1": "75 91 100 116 137 172 250 288 315 511 675 779 933 1726 2135", "poses_and_their_eV_above_it_on_the_structures_mesh": [["Cl to 1 Si (×2); Si to 1 Si", 0.0], ["Si to 2 Ni; H to 1 Ni (×2)", 0.49], ["Si to 1 Ni; H to 1 Si; H to 1 Ni", 0.77], ["Si to 2 Ni; H to 1 Ni; Cl to 1 Ni", 0.78], ["Si to 1 Ni; H to 1 Ni; Cl to 1 Ni", 0.8], ["Cl to 1 Ni; Si to 1 Ni; H to 1 Ni", 0.81]], "structure_Å": "Cl1 0.00 0.00 2.09; Si2 0.15 -2.66 1.94; H3 0.46 -2.48 3.39; H4 -1.39 -2.66 1.69; Cl5 0.30 -4.94 2.07; Si(s) -0.64 0.27 0.01; Si(s) 1.53 -2.29 0.05; Si(s) -0.65 -4.91 -0.09"}, "run_times": ["a search for a fragment's poses with the learned potential PET-MAD (85 atoms): 808 s on 16 vCPUs (AMD EPYC).", "relaxations with a learned potential, and not DFT (85 atoms): 16 s on one shared H100.", "rev-vdW-DF2 relaxation of a slab, 7 runs (80 to 85 atoms): 40 to 312 s each on 16 vCPUs (AMD EPYC, Intel Xeon).", "rev-vdW-DF2 single point on a slab, with a search for lower electronic states, 3 runs (80 to 85 atoms): 25 to 288 s each on 16 vCPUs (AMD EPYC, Intel Xeon).", "r²SCAN+rVV10 single point on a slab, with a search for lower electronic states, 2 runs (80 to 85 atoms): 138 to 243 s each on 16 vCPUs (AMD EPYC, Intel Xeon).", "optB88-vdW single point on a slab, with a search for lower electronic states, 2 runs (80 to 85 atoms): 48 to 87 s each on 16 vCPUs (Intel Xeon).", "RPBE single point on a slab, with a search for lower electronic states, 2 runs (80 to 85 atoms): 28 to 36 s each on 16 vCPUs (AMD EPYC, Intel Xeon).", "rev-vdW-DF2 force constants of an adsorbate by finite differences in the DFT code (85 atoms): 322 s on 16 vCPUs (AMD EPYC)."]}